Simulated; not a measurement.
{"subject": "Diffusion of one W adatom on Ru(0001) with Ir in a quarter of its top layer", "series": ["Adatoms on Ru(0001) with Ir in a quarter of its top layer, in which the adatom changes", "W adatoms on Ru(0001), with a solute in a quarter of its top layer, in which the solute changes"], "substrate": "The cell has Ir₄Ru₆₀ and one adatom, in 10.79 × 10.79 Å at 60°, and is 21.9 Å high. It was cut from the hcp crystal (a = 2.697 Å in r²SCAN+rVV10, and r²SCAN+rVV10's c/a of 1.577), with close-packed rows along x, and its lowest 32 atoms are held. The added element's arrangement is a chosen model, p(2×2), and wasn't compared with others, such as mixed, clustered or misfitted ones. The clean slab was relaxed in each semilocal method, also from one random shake, which found nothing lower by over 0.02 eV. No other reconstruction was tried, whatever the real face does.", "method": {"r²SCAN+rVV10": "Plane-wave PAW in the DFT code, with a cutoff of 570 eV (the middle of a smooth one), 3 × 3 k-points centred on Γ, Gaussian smearing of 0.15 eV extrapolated to zero, and a dipole correction. Sites and saddles were run without spin, unless a test of each found a lower magnetic state. Each site and saddle is converged to 0.03 eV/Å on DFT's own forces, and each saddle's DFT curvature along its path is negative or nearly zero, unless a doubt says otherwise. Forces had an SCF tolerance of 1e-6 eV an atom, which is looser than the default. Each energy had the default, and the program's search for lower electronic states.", "PBEsol": "Converged in the same way at its own lattice constant (-0.2%), with a cutoff of 420 eV. Its points began at r²SCAN+rVV10's, and it had no search of its own for other sites or paths.", "RPBE": "Converged in the same way at its own lattice constant (+1.4%), with a cutoff of 420 eV. Its points began at r²SCAN+rVV10's, and it had no search of its own for other sites or paths.", "search": "The learned potential PET-MAD-S v1.6.0 and then PET-OMAD-S v1.0.0, corrected to this case's 17 r²SCAN+rVV10 points, proposed the structures. From 9 unlike places it found 4 sites and traced 6 paths between sites, and 5 exchanges with one surface atom, of which DFT followed the lowest if it came within about 0.6 eV of the hops. Every energy here is DFT's, but which sites a saddle joins, and the stability of each point in other directions, rest on that corrected potential. An exchange that DFT didn't follow can still end far below the adatom's lowest site.", "left_out": "The energies have no zero-point or thermal part, and no spin–orbit coupling. The cell is neutral, and the surface has no defects but those named."}, "known_errors": ["No measurement on a strained, capped, alloyed or partly covered metal was compared. Against 87 measured barriers on flat faces, mostly of metals, r²SCAN+rVV10's median error is 26% (0.08 eV), more often too high than too low, which misses our mark of 20%. Between cases that share an adatom or a substrate and differ by over 0.1 eV, it has the right order in 169 of 186 pairs, with a mean error of 47% of the mean difference. The measurements have errors too, and those of different laboratories sometimes differ severalfold. On the 67 that all three have, the median errors are 25% in r²SCAN+rVV10, 26% in PBEsol and 19% in RPBE.", "Against 26 measured adsorption energies of metal atoms, nearly all on metals, r²SCAN+rVV10's median error is 26% (0.53 eV; always guessing the measured median gives 15%), and it binds too strongly in 21. That misses our mark of 10%.", "A harder search from other starts, begun on another potential, was made for 24 random cases of this sort. It changed none of 31 barriers by over 0.03 eV, and 2 more had a value in only one of the searches. Rearranged structures are only met by chance, and it met one over 0.1 eV below the usual search's lowest in 1 of those cases. In one its lowest site was 1.6 eV (20%) higher.", "In 15 random cases on flat metals, two more layers with a finer k-mesh and more vacuum changed barriers by a mean of 0.01 eV (2% of their mean size) and at most 0.03 eV, and adsorption energies by a mean of 0.04 eV (1% or less of their mean size) and at most 0.14 eV. In 1 case the larger cell gave no barrier. In one more the two cells' lowest sites were unlike structures, 2.8 eV apart.", "In 11 random cases on flat metals, a wider cell changed barriers by a mean of 0.01 eV (3% of their mean size) and at most 0.07 eV, and adsorption energies by a mean of 0.04 eV (1% of their mean size) and at most 0.11 eV. In one more the two cells' lowest sites were unlike structures, 1.1 eV apart."], "meanings": "An adsorption energy is from the clean slab and the free atom, and is negative where the atom binds. A barrier for hopping is the highest saddle on the lowest route that was found from the adatom's lowest site to a copy of it, less that site's energy. A structure counts as rearranged, and not as a site, if an atom of the slab has left its place, or if the adatom lies over 2 Å below where it would touch the slab from above (by covalent radii).", "doubts": ["Some of these results are doubtful; see the notes after them."], "energies_eV": {"barrier for hopping, in the easiest direction": {"r²SCAN+rVV10": 0.742, "PBEsol": 0.721, "RPBE": 0.686}, "adsorption energy": {"r²SCAN+rVV10": -6.752, "PBEsol": -7.55, "RPBE": -6.236}}, "agreement_between_methods": ["The barrier for hopping spans 0.056 eV among these 3 methods, or 8% of their mean size.", "The adsorption energy spans 1.314 eV among these 3 methods, or 19% of their mean size.", "They agree on the sign of each energy that more than one of them gives."], "rates_per_second": {"about": "At 25, 100, 250 and 400 °C, for crossing one copy of that saddle from the site that its barrier counts from, by transition-state theory with no tunnelling or recrossing. Every method takes r²SCAN+rVV10's prefactors, which treat the adatom alone, on a held slab, as a quantum harmonic oscillator. The prefactors haven't been checked against measurements, and an error of 0.1 eV in a barrier changes a rate 49-fold at 25 °C and 5.6-fold at 400 °C.", "hopping, in the easiest direction": {"prefactor": "2.5e12, 2.5e12, 2.5e12, 2.5e12 (from vibrations of 3.0, 3.2 and 6.0 THz at the site, and 4.0 and 5.9 THz across the saddle)", "r²SCAN+rVV10": "7.2e-1, 2.4e2, 1.8e5, 7.0e6", "PBEsol": "1.6e0, 4.6e2, 2.8e5, 1.0e7", "RPBE": "6.4e0, 1.4e3, 6.2e5, 1.8e7", "fastest_over_slowest": "8.8, 5.7, 3.5, 2.6"}}, "routes_in_r²SCAN+rVV10": {"barrier for hopping, in the easiest direction": "Routes of this height span the whole plane. On the corrected potential one of them has 4 moves, of 1.6, 1.5, 1.5 and 1.6 Å, and advances by (-5.4, 0.0) Å."}, "sites_and_saddles_in_r²SCAN+rVV10": {"lowest site": {"place": "an hcp hollow (above an atom of the second layer)", "nearest_neighbours_A": "2 Ru at 2.31, 1 Ir at 2.39", "height_over_the_clean_slab's_outermost_atom_A": 1.73, "most_displaced_atom_of_the_slab": "Ru, by 0.16 Å", "adatom's_Bader_charge_e": 0.61, "adatom's_Hirshfeld_moment_muB": 0.0, "change_in_the_work_function_eV": -0.77, "atoms_around_the_adatom_A": "W 0.00 0.00 0.00; Ru 1.38 -0.87 -1.64; Ru -0.07 1.63 -1.64; Ir -1.51 -0.87 -1.63; Ru 2.64 1.52 -1.75; Ru -0.07 -3.17 -1.75; Ru -2.78 1.53 -1.75; Ru -0.07 -0.04 -3.85"}, "saddle of the hop": {"energy_over_the_lowest_site_eV": 0.742, "place": "a bridge", "nearest_neighbours_A": "1 Ru at 2.23, 1 Ir at 2.32", "height_over_the_clean_slab's_outermost_atom_A": 1.72, "most_displaced_atom_of_the_slab": "Ru, by 0.19 Å", "adatom's_Bader_charge_e": 0.56, "adatom's_Hirshfeld_moment_muB": 0.0, "change_in_the_work_function_eV": -0.75, "adatom's_rough_share_of_the_motion_along_the_path": 0.87, "atoms_around_the_adatom_A": "W 0.00 0.00 0.00; Ru 0.83 1.20 -1.68; Ir -0.70 -1.44 -1.68; Ru -1.91 1.02 -1.60; Ru 2.11 -1.30 -1.67; Ru -0.59 3.40 -1.73; Ru 0.76 -0.52 -3.83; Ru -3.32 -1.30 -1.74; Ru 3.48 1.04 -1.75; Ru 0.77 -3.67 -1.75"}, "other site 1": {"energy_over_the_lowest_site_eV": 0.497, "place": "an fcc hollow (above no atom of the second layer)", "nearest_neighbours_A": "3 Ru at 2.33", "height_over_the_clean_slab's_outermost_atom_A": 1.73, "most_displaced_atom_of_the_slab": "Ru, by 0.15 Å", "adatom's_Bader_charge_e": 0.57, "adatom's_Hirshfeld_moment_muB": 0.0, "change_in_the_work_function_eV": -0.68, "atoms_around_the_adatom_A": "W 0.00 0.00 0.00; Ru -1.43 0.83 -1.64; Ru 0.00 -1.65 -1.64; Ru 1.43 0.83 -1.64; Ir -2.72 -1.57 -1.71; Ir 0.00 3.14 -1.71; Ir 2.72 -1.57 -1.71; Ru -1.34 -0.78 -3.85; Ru 0.00 1.55 -3.85; Ru 1.35 -0.78 -3.85"}}, "clean_surface": {"work_function_eV": {"r²SCAN+rVV10": 5.27, "PBEsol": 5.29, "RPBE": 4.96}, "top_layer's_d_band_centre_from_the_Fermi_level_eV": {"r²SCAN+rVV10": {"Ir": -2.27, "Ru": -1.58}}}, "free_atom": {"moment_muB": {"r²SCAN+rVV10": 6.0, "PBEsol": 6.0, "RPBE": 6.0}, "note": "Each is that method's lowest state, while the real atom has 4 unpaired electrons (by ASE's table)."}, "notes_on_the_results": {"doubts": ["For the clean slab, the program warned in r²SCAN+rVV10 that it couldn't rule out a lower magnetic state."]}, "run_times": ["r²SCAN+rVV10 relaxation of a bulk metal in the DFT code (2 atoms): 12 s on 8 vCPUs (AMD EPYC).", "r²SCAN+rVV10 relaxation of a clean slab (64 atoms): 1,536 s on 16 vCPUs (AMD EPYC).", "search for sites and paths on the learned potential PET-MAD-S v1.6.0 (65 atoms): 300 s on 8 vCPUs (AMD EPYC).", "r²SCAN+rVV10 single points that steer the search in the DFT code, 4 runs (65 atoms): 183 to 412 s each on 16 vCPUs (AMD EPYC, Intel Xeon).", "search for sites and paths on the learned potential PET-OMAD-S v1.0.0, corrected to the DFT points so far, 2 runs (65 atoms): 141 to 192 s each on 8 vCPUs (AMD EPYC).", "r²SCAN+rVV10 points that settle a minimum, and its search for lower states, in the DFT code, 2 runs (65 atoms): 982 to 1,497 s each on 16 vCPUs (AMD EPYC, Intel Xeon).", "r²SCAN+rVV10 points that settle a saddle, and its search for lower states, in the DFT code, 2 runs (65 atoms): 932 to 1,624 s each on 16 vCPUs (AMD EPYC).", "r²SCAN+rVV10 single point of a clean slab, with the search for lower states, in the DFT code (64 atoms): 1,690 s on 16 vCPUs (Intel Xeon).", "r²SCAN+rVV10 states of a free atom in the DFT code (1 atoms): 43 s on 8 vCPUs (AMD EPYC).", "r²SCAN+rVV10 single points for the adatom's vibrations in the DFT code, 2 runs (65 atoms): 468 to 594 s each on 16 vCPUs (AMD EPYC 9755).", "PBEsol relaxation of a bulk metal in the DFT code (2 atoms): 8 s on 8 vCPUs (AMD EPYC).", "PBEsol relaxation of a clean slab, 2 runs (64 atoms): 22 to 223 s each on 16 vCPUs (AMD EPYC).", "PBEsol single point of a clean slab, with the search for lower states, in the DFT code (64 atoms): 533 s on 16 vCPUs (Intel Xeon).", "PBEsol states of a free atom in the DFT code (1 atoms): 13 s on 8 vCPUs (AMD EPYC).", "PBEsol points that settle a minimum, and its search for lower states, in the DFT code (65 atoms): 219 s on 16 vCPUs (AMD EPYC).", "PBEsol points that settle a saddle, and its search for lower states, in the DFT code, 2 runs (65 atoms): 496 to 703 s each on 16 vCPUs (Intel Xeon).", "RPBE relaxation of a bulk metal in the DFT code (2 atoms): 8 s on 8 vCPUs (AMD EPYC).", "RPBE relaxation of a clean slab, 2 runs (64 atoms): 55 to 300 s each on 16 vCPUs (AMD EPYC, Intel Xeon).", "RPBE single point of a clean slab, with the search for lower states, in the DFT code (64 atoms): 159 s on 16 vCPUs (AMD EPYC).", "RPBE states of a free atom in the DFT code (1 atoms): 13 s on 8 vCPUs (AMD EPYC).", "RPBE points that settle a minimum, and its search for lower states, in the DFT code (65 atoms): 469 s on 16 vCPUs (Intel Xeon).", "RPBE points that settle a saddle, and its search for lower states, in the DFT code, 2 runs (65 atoms): 229 to 271 s each on 16 vCPUs (AMD EPYC)."]}